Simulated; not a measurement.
{"formula": "Bi2InRhO6", "space_group": "P2_1/c", "property": "orbital make-up of the electronic states", "method": {"name": "r²SCAN, with Löwdin's projections of the states", "program": "our DFT code", "known_error": "In our tests on 61 crystals, our DFT code and VASP agreed within 0.05 eV on a centre and 1 point on a share nine times in ten, but another choice of orbitals often changes a share by 10 to 60% of itself, and typically moves a centre by 0.1 eV, or by 0.3 for an early metal's d and 0.7 for a metal's p."}, "notes": ["Our DFT code projects the states on free atoms' orbitals, made orthogonal by Löwdin's method, and our own script averages over energy, so counts and shares are approximate.", "A shell's centre is the mean energy of the middle 80% of its filled states, over all its element's atoms, and its marks are the means around their 10% and 90% points. Its count includes its share of the bonds, so a formally empty shell has one too.", "What a shell has below the lowest energy that is counted, as in the 2s bands of N, O and F, is left out, so its count can be short.", "Energies are from the valence-band top, and states are counted down to −12 eV, or −17 for Bi 6s and In 5s. A shell may have gaps between its marks, so its centre is a mean and needn't be a level. Weight in a distant band can pull a mark far out, and the centre too.", "The shares of the highest filled and the lowest empty state are means over any states that are degenerate with them. Those within 0.3 eV can differ, since a flatter band nearby can outweigh that state.", "The rest of the states lies in shells that aren't named, such as most elements' outer s, or in no orbital, as between the atoms. Most metals' empty p shells aren't projected on, so their neighbours' counts and shares take in part of that weight.", "These states are calculated without spin–orbit coupling, which would split Bi 6p and In 5p.", "The remaining notes are on the crystal's structure and ground state.", "The gap of an oxide of Zn, Cd, In or tetravalent Sn in r²SCAN is often half the real one."], "structure": {"cell": {"a": 5.552, "b": 5.931, "c": 9.597, "beta": 123.67}, "sites": [["Bi", "4e", 0.2384, 0.062, 0.7284], ["In", "2a", 0, 0, 0], ["Rh", "2d", 0.5, 0, 0.5], ["O", "4e", 0.1496, 0.0494, 0.2599], ["O", "4e", 0.2007, 0.6708, 0.024], ["O", "4e", 0.3653, 0.2222, 0.0715]], "relaxed_in": "r²SCAN", "starting_structure": "a calculated one from the Alexandria database"}, "values": {"filled_shells": {"Bi 6s": {"electrons_per_atom": 1.8, "centre_eV": -9.17, "lower_mark_eV": -10.8, "upper_mark_eV": -1.9}, "Bi 6p": {"electrons_per_atom": 1.3, "centre_eV": -4.54, "lower_mark_eV": -6.3, "upper_mark_eV": -1.4}, "In 5s": {"electrons_per_atom": 0.6, "centre_eV": -6.48, "lower_mark_eV": -7.2, "upper_mark_eV": -2.8}, "In 5p": {"electrons_per_atom": 0.7, "centre_eV": -5.06, "lower_mark_eV": -8.6, "upper_mark_eV": -2.2}, "Rh 4d": {"electrons_per_atom": 7.3, "centre_eV": -2.22, "lower_mark_eV": -5.8, "upper_mark_eV": -0.2}, "O 2p": {"electrons_per_atom": 4.9, "centre_eV": -3.77, "lower_mark_eV": -6.4, "upper_mark_eV": -1.5}}, "shares_within_0.3_eV_of_the_valence_band_top_percent": {"Rh 4d": 50, "O 2p": 41, "Bi 6s": 4, "Bi 6p": 3, "In 5p": 1, "the rest": 2}, "shares_within_0.3_eV_of_the_conduction_band_bottom_percent": {"Rh 4d": 42, "O 2p": 20, "Bi 6p": 13, "In 5s": 9, "Bi 6s": 1, "In 5p": 1, "the rest": 14}, "shares_of_the_highest_filled_state_percent": {"Rh 4d": 50, "O 2p": 40, "Bi 6p": 4, "Bi 6s": 3, "In 5s": 1, "the rest": 2}, "shares_of_the_lowest_empty_state_percent": {"Rh 4d": 42, "O 2p": 19, "Bi 6p": 14, "In 5s": 9, "Bi 6s": 2, "the rest": 15}}, "ground_state": {"method": "r²SCAN", "program": "our DFT code", "energy_above_hull_meV_per_atom": 45, "magnetic_order": "none"}, "run_times": {"this_property": ["Our DFT code, r²SCAN single point with density of states (20 atoms, 100 k-points, 700-point k-mesh for the density of states): 44 s on 16 vCPUs (AMD EPYC)."]}}